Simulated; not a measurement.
{"material": "amorphous SiO₂/largely crystalline HfO₂ with an oxide layer of 50% In and 50% U", "family": "dipole layers between amorphous silica and largely crystalline hafnia", "design": {"dopant": "U", "codopant": "In", "share": 50}, "added_cations_1e14_per_cm2": {"In": 3.63, "U": 3.63}, "method": "Learned potentials made this structure. NEP89 quenched the two films, and PET-MAD relaxed them, and then, with every mass set to 25 u, melted the middle of the stack at 5000 K, held it at 3200 K for 4.5 ps, cooled it to 1400 K in 9 ps and then to 100 K, and relaxed it. r²SCAN at 500 eV (PAW, Γ point, dipole correction) then relaxed it for up to 12 steps, towards 0.12 eV/Å. Atoms tagged 0 stayed where the potentials put them, and those tagged 2 moved as one body. The undoped stacks' and crystalline oxides' values were calculated beforehand in the DFT code, with the same PAW files. A threshold shift is the vacuum step of a blank, which is the same stack with a layer of HfO₂, less this stack's.", "check_against_measurements": "This method missed its check: for six elements, differences between mean shifts were 0.32 V off, where 0.25 was allowed and predicting no change gives 0.44. That supports a large change's direction, and not its size. The other quantities are unchecked. No measured shift was compared for In. No measured shift was compared for U.", "limits": "There is no silicon channel, gate metal or fixed charge, and the layer was put at the interface by hand. The potentials have no explicit long-range electrostatics. PET-MAD's energies favour large dipoles more than r²SCAN's do, so it probably exaggerates differences between layers. The slab's free faces can set its gap. The melt's height is fixed by an assumed volume for each oxide, which the added thickness mostly repeats.", "note": "This is one small glass. Its step scatters from glass to glass by 0.6 to 1.2 V, depending on the layer, so only the mean of many is a prediction. A state's shares are as the DFT code divides it among the atoms, and another division would give other shares.", "zero_of_the_shifts": "The blank only adds HfO₂ to HfO₂, which should shift nothing, yet its vacuum step lies 0.26 ± 0.05 V from that of the stack with no layer, for an unknown cause. So the zero of these shifts is unsure by about that much, and those from the blank were mostly more negative than the measured ones. This layer's mean shift is negative from the blank and positive from the stack with no layer, so the calculation doesn't show which way it moves a threshold.", "threshold_shift_of_all_cells_V": {"mean": -0.14, "standard_error": 0.062, "cells": 125, "mean_from_the_stack_with_no_layer": 0.115}, "r2SCAN": {"vacuum_step_hafnia_less_silica_eV": -0.921, "slab_gap_eV": 1.219, "highest_filled_state_shares": {"O": 0.96, "Si": 0.0, "Hf": 0.04, "In": 0.0, "U": 0.0}, "lowest_empty_state_shares": {"O": 0.11, "Si": 0.0, "Hf": 0.0, "In": 0.0, "U": 0.89}, "threshold_shift_V": 0.037, "largest_force_left_eV_per_angstrom": 0.702, "dopants": {"In": {"effective_coordination_number": 5.3, "oxygen_bond_angstrom": 2.18, "share_of_its_oxygens_on_Si": 0.1, "share_of_its_oxygens_on_Hf": 0.7}, "U": {"effective_coordination_number": 4.47, "oxygen_bond_angstrom": 1.992, "share_of_its_oxygens_on_Si": 0.11, "share_of_its_oxygens_on_Hf": 0.5}}, "Si_O_Si_bridges": 45, "oxygens_on_one_Si": 6, "O_O_bonds": 0}, "structure_from_the_learned_potentials": {"cell_angstrom": [10.5, 10.5, 30.0], "elements": "O Si O O O O Si O O O Si O O Si O O Si Si Si O O Si O O O Si Si O Si O O O Si O O Si Si O O Si O Si O Si O O O O Si Si O O Si O O Si O O Si O O O O O O O Si O O O Si O O O Hf O O O O O Hf O O Hf O O Hf O O O Hf O O O Hf O O O Hf O Hf O O O O O O O O O O O Hf O O Hf Hf Hf O O Hf O O Hf Hf Hf Hf Hf Hf Hf O O O Hf Hf Hf O O O O O O Hf O In In O In O U O U U In O O O O O O O O O O O O U O O O", "tags": "01001000101100110111010010110011010010011000100000010010000101110110111111221222111211221221211221211122211212222211212222212122211111112111121211111111111111111111111111", "positions_angstrom": [[7.891, 5.193, 6.567], [9.366, 1.962, 10.731], [6.822, 0.282, 8.297], [1.609, 0.13, 8.248], [1.846, 1.732, 10.502], [0.536, 1.276, 6.126], [8.693, 3.921, 7.232], [8.406, 7.182, 8.269], [2.498, 9.737, 11.609], [0.491, 7.145, 8.161], [8.953, 4.701, 10.31], [7.419, 4.785, 10.79], [2.058, 3.404, 5.618], [9.74, 7.282, 9.207], [9.844, 6.033, 10.27], [7.157, 9.071, 10.082], [4.563, 2.6, 8.506], [2.51, 0.049, 12.997], [3.612, 5.293, 11.889], [4.718, 3.248, 16.715], [5.439, 8.671, 8.001], [10.326, 1.441, 13.63], [3.94, 5.146, 5.479], [1.858, 6.798, 5.888], [3.176, 5.639, 10.376], [4.308, 0.776, 6.177], [6.37, 5.977, 11.031], [1.034, 0.252, 13.74], [6.03, 9.64, 9.151], [7.02, 7.79, 6.094], [4.376, 8.106, 12.313], [3.265, 1.446, 12.606], [7.302, 1.797, 8.563], [9.542, 8.455, 10.305], [4.41, 7.724, 5.733], [0.564, 7.515, 6.565], [8.138, 8.498, 11.194], [9.622, 7.086, 5.937], [4.414, 2.258, 5.429], [3.105, 2.349, 11.262], [9.737, 1.247, 12.126], [1.221, 1.483, 9.05], [6.127, 2.892, 8.604], [3.434, 6.524, 6.215], [8.159, 8.892, 15.277], [3.928, 3.719, 7.552], [5.436, 10.142, 5.82], [4.317, 1.161, 7.769], [8.194, 6.815, 6.688], [3.628, 3.622, 5.963], [8.135, 2.38, 7.279], [2.035, 7.826, 15.374], [0.884, 2.815, 6.547], [3.536, 6.479, 7.825], [10.168, 1.377, 9.442], [1.424, 10.497, 6.626], [8.848, 4.271, 8.792], [2.868, 0.084, 5.889], [5.616, 8.594, 6.384], [9.713, 3.516, 11.086], [0.703, 9.109, 6.307], [7.344, 7.122, 11.63], [2.859, 3.8, 11.976], [4.849, 10.015, 10.246], [10.112, 3.799, 6.458], [4.158, 2.59, 10.079], [3.936, 6.662, 9.359], [1.507, 2.741, 8.063], [5.533, 6.454, 9.699], [7.877, 1.81, 10.106], [3.837, 8.978, 11.051], [3.335, 8.075, 9.814], [0.357, 0.779, 16.701], [5.576, 8.296, 15.05], [10.178, 0.588, 23.042], [8.43, 9.972, 22.755], [9.95, 3.308, 17.072], [6.678, 9.65, 24.567], [8.429, 7.248, 22.563], [8.426, 1.999, 22.556], [3.766, 4.956, 17.466], [1.57, 8.555, 20.085], [0.058, 0.344, 20.332], [4.927, 8.502, 24.144], [10.155, 6.024, 20.975], [6.08, 0.921, 15.766], [1.426, 8.504, 24.148], [1.426, 4.726, 22.758], [6.795, 6.134, 20.889], [4.927, 9.973, 22.752], [8.427, 3.25, 24.142], [9.095, 1.103, 14.66], [8.428, 4.723, 22.755], [5.335, 1.079, 18.645], [8.49, 6.643, 19.901], [3.178, 1.957, 24.511], [3.182, 7.208, 24.52], [2.132, 4.531, 16.112], [6.677, 5.837, 23.046], [3.196, 1.102, 20.942], [0.99, 6.851, 16.92], [2.152, 2.015, 18.574], [4.925, 4.725, 22.756], [6.674, 7.209, 24.515], [6.676, 1.958, 24.509], [7.834, 6.808, 17.927], [6.31, 3.492, 20.687], [4.923, 7.25, 22.56], [0.727, 8.889, 17.231], [4.925, 1.999, 22.555], [10.174, 1.956, 24.514], [1.427, 9.974, 22.755], [3.177, 0.588, 23.04], [1.424, 7.252, 22.565], [7.362, 3.39, 13.807], [8.472, 5.013, 17.123], [8.429, 8.502, 24.146], [1.902, 9.939, 15.897], [3.176, 9.65, 24.568], [1.424, 2.001, 22.558], [4.926, 3.25, 24.141], [10.179, 9.648, 24.571], [10.174, 7.206, 24.524], [1.443, 6.642, 20.286], [10.177, 5.84, 23.049], [1.312, 1.854, 20.356], [1.425, 3.252, 24.144], [6.679, 0.586, 23.04], [3.176, 5.84, 23.048], [0.021, 9.199, 19.114], [3.227, 5.859, 20.928], [6.066, 0.291, 13.112], [4.407, 3.581, 14.114], [3.808, 7.628, 14.324], [5.083, 5.221, 20.342], [4.875, 2.044, 20.362], [6.676, 4.398, 24.569], [7.559, 3.017, 16.712], [4.097, 3.704, 19.396], [10.434, 3.187, 20.51], [9.985, 5.91, 16.215], [10.176, 4.397, 24.571], [4.434, 1.042, 16.84], [3.175, 4.398, 24.571], [6.062, 7.21, 16.84], [1.435, 2.701, 16.833], [8.64, 8.77, 19.865], [2.351, 3.883, 14.13], [8.473, 10.17, 17.484], [7.125, 10.254, 19.171], [6.838, 5.337, 15.942], [7.103, 9.873, 14.229], [8.977, 1.539, 16.883], [8.407, 3.182, 20.577], [5.139, 6.007, 18.512], [6.091, 8.865, 18.393], [4.211, 6.278, 16.005], [2.753, 1.466, 15.731], [3.499, 9.812, 16.977], [2.181, 5.958, 18.352], [8.338, 9.293, 12.547], [8.176, 1.551, 19.061], [0.59, 2.806, 14.043], [10.414, 7.087, 18.77], [2.973, 5.914, 13.259], [3.227, 9.698, 14.172], [6.085, 3.423, 15.096], [8.474, 4.719, 19.122], [5.23, 5.365, 12.032], [6.435, 0.595, 20.905]]}, "structure_after_r2SCAN": {"cell_angstrom": [10.5, 10.5, 30.0], "elements": "O Si O O O O Si O O O Si O O Si O O Si Si Si O O Si O O O Si Si O Si O O O Si O O Si Si O O Si O Si O Si O O O O Si Si O O Si O O Si O O Si O O O O O O O Si O O O Si O O O Hf O O O O O Hf O O Hf O O Hf O O O Hf O O O Hf O O O Hf O Hf O O O O O O O O O O O Hf O O Hf Hf Hf O O Hf O O Hf Hf Hf Hf Hf Hf Hf O O O Hf Hf Hf O O O O O O Hf O In In O In O U O U U In O O O O O O O O O O O O U O O O", "tags": "01001000101100110111010010110011010010011000100000010010000101110110111111221222111211221221211221211122211212222211212222212122211111112111121211111111111111111111111111", "positions_angstrom": [[7.891, 5.193, 6.567], [9.355, 1.958, 10.693], [6.822, 0.282, 8.297], [1.609, 0.13, 8.248], [1.828, 1.808, 10.507], [0.536, 1.276, 6.126], [8.693, 3.921, 7.232], [8.406, 7.182, 8.269], [2.508, 9.784, 11.504], [0.491, 7.145, 8.161], [8.949, 4.7, 10.31], [7.413, 4.767, 10.792], [2.058, 3.404, 5.618], [9.74, 7.282, 9.207], [9.83, 6.038, 10.273], [7.121, 9.103, 10.146], [4.563, 2.6, 8.506], [2.626, 0.125, 12.856], [3.601, 5.346, 11.948], [4.813, 3.558, 16.696], [5.439, 8.671, 8.001], [10.43, 1.498, 13.472], [3.94, 5.146, 5.479], [1.858, 6.798, 5.888], [3.176, 5.682, 10.42], [4.308, 0.776, 6.177], [6.368, 5.97, 11.016], [1.167, 0.353, 13.594], [6.03, 9.64, 9.151], [7.02, 7.79, 6.094], [4.436, 8.202, 12.199], [3.393, 1.503, 12.499], [7.302, 1.797, 8.563], [9.531, 8.473, 10.279], [4.41, 7.724, 5.733], [0.564, 7.515, 6.565], [8.147, 8.481, 11.192], [9.622, 7.086, 5.937], [4.414, 2.258, 5.429], [3.089, 2.472, 11.236], [9.697, 1.192, 12.067], [1.221, 1.483, 9.05], [6.127, 2.892, 8.604], [3.434, 6.524, 6.215], [8.198, 8.765, 15.269], [3.928, 3.719, 7.552], [5.436, 10.142, 5.82], [4.317, 1.161, 7.769], [8.194, 6.815, 6.688], [3.628, 3.622, 5.963], [8.135, 2.38, 7.279], [2.217, 8.06, 15.29], [0.884, 2.815, 6.547], [3.536, 6.479, 7.825], [10.161, 1.37, 9.413], [1.424, 10.497, 6.626], [8.848, 4.271, 8.792], [2.868, 0.084, 5.889], [5.616, 8.594, 6.384], [9.704, 3.5, 11.067], [0.703, 9.109, 6.307], [7.361, 7.104, 11.6], [2.853, 3.864, 12.042], [4.828, 10.094, 10.173], [10.112, 3.799, 6.458], [4.135, 2.692, 10.057], [3.935, 6.652, 9.359], [1.507, 2.741, 8.063], [5.536, 6.44, 9.682], [7.862, 1.81, 10.104], [3.845, 9.029, 10.945], [3.349, 8.097, 9.741], [0.415, 1.031, 17.392], [5.682, 8.516, 14.897], [10.78, 0.972, 22.788], [9.033, 10.356, 22.501], [10.076, 3.516, 16.546], [7.281, 10.034, 24.313], [9.032, 7.633, 22.309], [9.028, 2.383, 22.302], [3.966, 5.324, 17.306], [2.011, 9.139, 19.679], [0.502, 0.728, 20.37], [5.53, 8.887, 23.89], [10.783, 6.329, 20.72], [5.848, 1.401, 15.533], [2.029, 8.889, 23.894], [2.029, 5.11, 22.504], [7.322, 6.484, 20.648], [5.53, 10.357, 22.499], [9.029, 3.634, 23.888], [9.408, 1.03, 14.653], [9.03, 5.108, 22.502], [5.716, 1.327, 18.46], [9.043, 6.929, 19.674], [3.781, 2.342, 24.258], [3.784, 7.593, 24.266], [2.27, 4.658, 16.235], [7.28, 6.222, 22.793], [3.829, 1.302, 20.742], [1.14, 7.182, 16.787], [2.918, 2.113, 18.433], [5.528, 5.109, 22.502], [7.277, 7.594, 24.261], [7.279, 2.342, 24.256], [8.148, 7.015, 17.8], [6.92, 3.809, 20.305], [5.526, 7.634, 22.306], [0.667, 9.198, 16.853], [5.528, 2.383, 22.302], [10.776, 2.34, 24.261], [2.029, 10.358, 22.501], [3.779, 0.972, 22.787], [2.026, 7.636, 22.312], [7.657, 3.162, 14.059], [8.694, 5.253, 16.906], [9.031, 8.886, 23.892], [1.992, 10.189, 15.707], [3.778, 10.035, 24.314], [2.026, 2.385, 22.304], [5.528, 3.634, 23.888], [10.782, 10.033, 24.317], [10.777, 7.591, 24.27], [1.992, 7.225, 20.082], [10.779, 6.224, 22.796], [1.974, 1.997, 20.225], [2.028, 3.636, 23.89], [7.282, 0.971, 22.786], [3.778, 6.224, 22.794], [0.345, 9.743, 18.851], [3.791, 6.387, 20.671], [6.302, 0.326, 13.076], [4.469, 3.661, 14.106], [3.9, 7.751, 14.18], [5.598, 5.598, 20.102], [5.424, 2.443, 20.154], [7.279, 4.782, 24.316], [7.617, 3.287, 16.846], [4.437, 4.045, 19.452], [11.158, 3.327, 19.542], [10.214, 6.151, 16.071], [10.779, 4.781, 24.318], [4.336, 1.425, 16.856], [3.778, 4.782, 24.318], [6.423, 7.419, 16.564], [1.488, 3.058, 17.351], [8.935, 9.185, 19.492], [2.404, 3.705, 14.324], [7.996, 10.672, 16.914], [7.269, 10.416, 18.965], [7.099, 5.559, 15.699], [7.288, 9.929, 14.235], [9.058, 1.822, 16.695], [9.054, 3.369, 20.219], [5.519, 6.263, 18.262], [6.255, 9.074, 18.119], [4.435, 6.445, 15.782], [2.545, 1.844, 15.728], [3.517, 10.14, 16.859], [2.508, 6.45, 18.188], [8.413, 9.23, 12.569], [8.681, 1.612, 18.884], [0.627, 2.904, 13.693], [10.787, 7.611, 18.652], [3.026, 6.05, 13.28], [3.362, 9.866, 14.065], [6.18, 3.573, 15.066], [9.089, 5.009, 18.92], [5.237, 5.389, 12.038], [6.992, 0.942, 20.658]]}, "run_times": ["melt and quench of 2 cells with the learned potential PET-MAD, 64 runs (170 atoms): 2,720 to 5,560 s each on 4 vCPUs (AMD EPYC, Intel Xeon).", "r²SCAN relaxation, 128 runs (170 atoms): 458 to 3,159 s each on 16 vCPUs (AMD EPYC, Intel Xeon).", "HSE06 single point, 4 runs (170 atoms): 828 to 1,350 s each on 16 vCPUs (AMD EPYC, Intel Xeon)."]}